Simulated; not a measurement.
{"material": "Be(0001) on Sc-ended ScB₂(0001) (aluminium diboride structure)", "family": "metal films on borides", "design": {"metal": "Be(0001)", "substrate": "ScB2(0001):Sc"}, "interface": "Be(0001) on Sc-ended ScB₂(0001) (aluminium diboride structure)", "metal_structure": "hcp", "model": "A clean film on a clean face, at 0 K. It is strained to a common cell with at least six of its atoms to a layer, and never to a smaller one or a multiple of that, even where the two lattices match, so it usually meets the face at many different sites. The work of adhesion is the work to part them, or twice the metal's surface energy if that is less. The contact angle follows from it by the Young–Dupré equation.", "method": "r²SCAN+rVV10 with PAW at 450 eV, in the DFT code. The learned potential PET-MAD searched for the face's reconstruction and the film's placing, and DFT relaxed the lowest that it found, with the ceramic's lower half held and the film's outer layers rigid. There is no dipole correction. Each material's crystal and surface energy, and an insulator's band edges, were calculated once beforehand, and aren't among this design's timed runs.", "check_against_measurements": {"summary": "The work of adhesion was compared with published wetting, mostly read at second hand (Samsonov 1973, Passerone 2006 and 2007, and others). Nearly all is of liquid drops, whose works were divided by 0.78, the median ratio of the liquids' measured tensions to the calculated surface energies. On 18 pairs, changes were 1.21 J/m² off, against 1.36 for predicting none. All 18 were calculated to wet fully, though 13 were measured at over 90°, perhaps on oxidised faces. Each value is then twice the metal's surface energy, whatever the substrate. With one disputed pair, Cu on TiB₂, the method is no better than predicting no change. The height is unchecked. Those pairs are all on TiB₂, ZrB₂ and HfB₂, so the other borides are unchecked, as are films of Sb, Bi and compounds.", "properties": {"work of adhesion": {"bar": "missed, with an error in a change of 1.21 J/m² where at most 0.45 was allowed, and 55% of signs right where 80% were needed", "least_change_taken_as_resolved": "1.3 J/m²"}}}, "warnings": ["This face's ending names its highest atoms, or an ionic crystal's highest cation, which needn't make up its whole outer plane."], "work_of_adhesion_J_per_m2": 3.44, "work_to_part_J_per_m2": 3.44, "work_to_part_before_sides_relax_J_per_m2": 3.55, "work_to_part_by_PET_MAD_J_per_m2": 3.04, "given_back_as_sides_relax_J_per_m2": {"film": 0.08, "ceramic": 0.03}, "contact_angle_degrees": 44, "metal_surface_energy_J_per_m2": 1.99, "ceramic_surface_energy_mean_of_both_faces_J_per_m2": 3.67, "first_layer_above_highest_ceramic_atom_angstrom": 2.39, "first_layer_to_nearest_ceramic_atom": {"Be–B": {"least_angstrom": 4.0, "mean_angstrom": 4.17, "film_atoms": 13, "film_atoms_near_the_least": 12, "near_means_within_angstrom": 0.35}, "Be–Sc": {"least_angstrom": 2.6, "mean_angstrom": 2.72, "film_atoms": 13, "film_atoms_near_the_least": 13, "near_means_within_angstrom": 0.35}}, "in_the_top_angstrom_of_a_cell_of_the_bare_face": "1 Sc", "area_angstrom2": 59.7, "film_principal_strains": [0.0193, 0.0193], "angle_as_laid_between_film_shortest_in_plane_bond_and_face_shortest_repeat_degrees": 5.2, "k_mesh": [4, 4, 1], "crystals": ["ScB₂ is indexed in P6/mmm, with a = 3.139 Å, c = 3.518 Å, as DFT relaxed it. It started from the Crystallography Open Database's entry 1510831, which PET-MAD relaxed first."], "structure_relaxed_by_PET_MAD": {"cell_angstrom": [[-7.849, 2.719, 0.0], [1.57, -8.156, 0.0], [0.0, 0.0, 27.505]], "elements": ["B", "B", "B", "B", "B", "B", "B", "B", "B", "B", "B", "B", "B", "B", "Sc", "Sc", "Sc", "Sc", "Sc", "Sc", "Sc", "B", "B", "B", "B", "B", "B", "B", "B", "B", "B", "B", "B", "B", "B", "Sc", "Sc", "Sc", "Sc", "Sc", "Sc", "Sc", "B", "B", "B", "B", "B", "B", "B", "B", "B", "B", "B", "B", "B", "B", "Sc", "Sc", "Sc", "Sc", "Sc", "Sc", "Sc", "Be", "Be", "Be", "Be", "Be", "Be", "Be", "Be", "Be", "Be", "Be", "Be", "Be", "Be", "Be", "Be", "Be", "Be", "Be", "Be", "Be", "Be", "Be", "Be", "Be", "Be", "Be", "Be", "Be", "Be", "Be", "Be", "Be", "Be", "Be", "Be", "Be", "Be", "Be", "Be", "Be", "Be", "Be", "Be", "Be", "Be", "Be", "Be", "Be", "Be", "Be", "Be"], "positions_angstrom": [[-3.143, -3.626, 5.5], [-4.713, -0.907, 5.5], [-6.283, 1.812, 5.5], [-0.004, -3.626, 5.5], [-1.574, -0.907, 5.5], [-1.574, -6.345, 5.5], [-6.283, -3.626, 5.5], [-1.57, -4.535, 5.5], [-3.14, -1.816, 5.5], [-4.71, 0.903, 5.5], [-6.279, -1.816, 5.5], [-0.0, -1.816, 5.5], [-0.0, -7.254, 5.5], [-4.71, -4.535, 5.5], [-3.141, -5.439, 7.097], [-4.711, -2.72, 7.097], [-6.28, -0.002, 7.097], [-0.002, -5.439, 7.097], [-1.571, -2.72, 7.097], [-3.141, -0.002, 7.097], [-0.002, -0.002, 7.097], [-3.139, -3.625, 8.917], [-4.709, -0.906, 8.917], [-6.279, 1.812, 8.917], [-0.0, -3.625, 8.917], [-1.57, -0.906, 8.917], [-1.57, -6.344, 8.917], [-6.279, -3.625, 8.917], [-1.57, -4.531, 8.917], [-3.139, -1.812, 8.917], [-4.709, 0.906, 8.917], [-6.279, -1.812, 8.917], [-0.0, -1.812, 8.917], [-0.0, -7.25, 8.917], [-4.709, -4.531, 8.917], [-3.141, -5.436, 10.673], [-4.712, -2.714, 10.672], [-6.281, 0.004, 10.678], [-0.001, -5.432, 10.673], [-1.569, -2.714, 10.673], [-3.142, 0.004, 10.672], [0.0, 0.003, 10.674], [-3.141, -3.622, 12.447], [-4.718, -0.902, 12.463], [-6.28, 1.81, 12.47], [0.001, -3.618, 12.467], [-1.57, -0.902, 12.462], [-1.572, -6.342, 12.46], [-6.282, -3.623, 12.46], [-1.57, -4.53, 12.458], [-3.14, -1.808, 12.456], [-4.714, 0.903, 12.465], [-6.284, -1.804, 12.465], [0.005, -1.81, 12.469], [0.0, -7.247, 12.453], [-4.711, -4.531, 12.459], [-3.136, -5.43, 14.163], [-4.708, -2.715, 14.155], [-6.281, 0.001, 14.247], [-0.006, -5.432, 14.174], [-1.581, -2.713, 14.163], [-3.137, 0.0, 14.167], [1.572, -8.144, 14.181], [-4.827, -8.082, 16.835], [-5.709, -6.038, 16.687], [-7.037, -7.836, 16.655], [-5.484, -1.972, 16.597], [-6.732, -3.879, 16.529], [-8.026, -5.8, 16.542], [-10.972, 0.5, 16.488], [-7.724, -1.721, 16.636], [-9.072, -3.708, 16.522], [-10.444, -5.616, 16.62], [-9.995, -1.591, 16.508], [-3.513, -6.285, 16.648], [-4.445, -4.143, 16.5], [-4.689, -6.749, 18.475], [-5.661, -4.651, 18.401], [-6.989, -6.541, 18.431], [-3.716, -8.87, 18.457], [-6.638, -2.578, 18.413], [-7.956, -4.459, 18.4], [-9.27, -6.351, 18.39], [-7.615, -0.494, 18.468], [-8.938, -2.38, 18.397], [-10.242, -4.264, 18.419], [-9.893, -0.283, 18.382], [-11.22, -2.16, 18.384], [-4.33, -2.788, 18.37], [-4.818, -8.09, 20.22], [-5.784, -5.998, 20.22], [-7.112, -7.881, 20.22], [-5.422, -2.025, 20.22], [-6.75, -3.907, 20.22], [-8.078, -5.789, 20.22], [-10.976, 0.485, 20.22], [-7.716, -1.816, 20.22], [-9.044, -3.698, 20.22], [-10.372, -5.58, 20.22], [-10.01, -1.606, 20.22], [-3.49, -6.208, 20.22], [-4.456, -4.116, 20.22], [-4.697, -6.765, 22.005], [-5.663, -4.674, 22.005], [-6.991, -6.556, 22.005], [-3.731, -8.857, 22.005], [-6.629, -2.582, 22.005], [-7.957, -4.465, 22.005], [-9.285, -6.347, 22.005], [-7.595, -0.491, 22.005], [-8.923, -2.373, 22.005], [-10.251, -4.256, 22.005], [-9.889, -0.282, 22.005], [-11.217, -2.164, 22.005], [-4.335, -2.792, 22.005]]}, "structure_relaxed_by_DFT": {"cell_angstrom": [[-7.849, 2.719, 0.0], [1.57, -8.156, 0.0], [0.0, 0.0, 27.505]], "elements": ["B", "B", "B", "B", "B", "B", "B", "B", "B", "B", "B", "B", "B", "B", "Sc", "Sc", "Sc", "Sc", "Sc", "Sc", "Sc", "B", "B", "B", "B", "B", "B", "B", "B", "B", "B", "B", "B", "B", "B", "Sc", "Sc", "Sc", "Sc", "Sc", "Sc", "Sc", "B", "B", "B", "B", "B", "B", "B", "B", "B", "B", "B", "B", "B", "B", "Sc", "Sc", "Sc", "Sc", "Sc", "Sc", "Sc", "Be", "Be", "Be", "Be", "Be", "Be", "Be", "Be", "Be", "Be", "Be", "Be", "Be", "Be", "Be", "Be", "Be", "Be", "Be", "Be", "Be", "Be", "Be", "Be", "Be", "Be", "Be", "Be", "Be", "Be", "Be", "Be", "Be", "Be", "Be", "Be", "Be", "Be", "Be", "Be", "Be", "Be", "Be", "Be", "Be", "Be", "Be", "Be", "Be", "Be", "Be", "Be"], "positions_angstrom": [[-3.143, -3.626, 5.5], [-4.713, -0.907, 5.5], [-6.283, 1.812, 5.5], [-0.004, -3.626, 5.5], [-1.574, -0.907, 5.5], [-1.574, -6.345, 5.5], [-6.283, -3.626, 5.5], [-1.57, -4.535, 5.5], [-3.14, -1.816, 5.5], [-4.71, 0.903, 5.5], [-6.279, -1.816, 5.5], [-0.0, -1.816, 5.5], [-0.0, -7.254, 5.5], [-4.71, -4.535, 5.5], [-3.141, -5.439, 7.097], [-4.711, -2.72, 7.097], [-6.28, -0.002, 7.097], [-0.002, -5.439, 7.097], [-1.571, -2.72, 7.097], [-3.141, -0.002, 7.097], [-0.002, -0.002, 7.097], [-3.139, -3.625, 8.917], [-4.709, -0.906, 8.917], [-6.279, 1.812, 8.917], [0.0, -3.625, 8.917], [-1.57, -0.906, 8.917], [-1.57, -6.344, 8.917], [-6.279, -3.625, 8.917], [-1.57, -4.531, 8.917], [-3.139, -1.812, 8.917], [-4.709, 0.906, 8.917], [-6.279, -1.812, 8.917], [0.0, -1.812, 8.917], [0.0, -7.25, 8.917], [-4.709, -4.531, 8.917], [-3.14, -5.437, 10.644], [-4.709, -2.719, 10.643], [-6.278, -0.0, 10.649], [0.001, -5.439, 10.644], [-1.57, -2.72, 10.645], [-3.139, 0.0, 10.644], [-0.0, -0.0, 10.645], [-3.137, -3.625, 12.429], [-4.715, -0.906, 12.444], [-6.276, 1.808, 12.448], [0.001, -3.621, 12.448], [-1.567, -0.902, 12.446], [-1.568, -6.347, 12.448], [-6.282, -3.627, 12.445], [-1.57, -4.529, 12.443], [-3.14, -1.813, 12.445], [-4.712, 0.9, 12.446], [-6.283, -1.809, 12.446], [0.006, -1.811, 12.452], [0.002, -7.251, 12.429], [-4.705, -4.534, 12.446], [-3.13, -5.443, 14.096], [-4.714, -2.722, 14.087], [-6.281, -0.003, 14.138], [-0.007, -5.437, 14.098], [-1.57, -2.709, 14.099], [-3.139, -0.005, 14.097], [1.578, -8.152, 14.105], [-4.833, -8.084, 16.73], [-5.709, -6.034, 16.606], [-7.047, -7.834, 16.588], [-5.487, -1.978, 16.527], [-6.726, -3.88, 16.464], [-8.025, -5.808, 16.476], [-10.979, 0.501, 16.426], [-7.734, -1.724, 16.564], [-9.081, -3.711, 16.463], [-10.444, -5.622, 16.551], [-9.998, -1.587, 16.448], [-3.507, -6.287, 16.574], [-4.442, -4.152, 16.438], [-4.689, -6.76, 18.409], [-5.662, -4.662, 18.343], [-6.979, -6.547, 18.372], [-3.727, -8.868, 18.392], [-6.641, -2.574, 18.352], [-7.954, -4.461, 18.336], [-9.272, -6.349, 18.329], [-7.608, -0.489, 18.406], [-8.932, -2.38, 18.34], [-10.248, -4.271, 18.36], [-9.888, -0.281, 18.317], [-11.217, -2.171, 18.318], [-4.338, -2.789, 18.3], [-4.818, -8.088, 20.153], [-5.784, -5.997, 20.153], [-7.112, -7.879, 20.153], [-5.422, -2.023, 20.153], [-6.75, -3.905, 20.153], [-8.078, -5.787, 20.153], [-10.976, 0.487, 20.153], [-7.716, -1.814, 20.153], [-9.044, -3.696, 20.153], [-10.373, -5.578, 20.153], [-10.01, -1.605, 20.153], [-3.49, -6.206, 20.153], [-4.456, -4.114, 20.153], [-4.698, -6.763, 21.938], [-5.664, -4.672, 21.938], [-6.992, -6.554, 21.938], [-3.732, -8.855, 21.938], [-6.63, -2.581, 21.938], [-7.958, -4.463, 21.938], [-9.286, -6.345, 21.938], [-7.596, -0.489, 21.938], [-8.924, -2.372, 21.938], [-10.252, -4.254, 21.938], [-9.89, -0.28, 21.938], [-11.218, -2.162, 21.938], [-4.335, -2.79, 21.938]]}, "run_times": ["search of a film's placings with PET-MAD (115 atoms): 48 s on 16 vCPUs (AMD EPYC).", "r²SCAN+rVV10 relaxation of a slab, 5 runs (52 to 115 atoms): 38 to 257 s each on 16 vCPUs (AMD EPYC, Intel Xeon)."]}